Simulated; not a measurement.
{"formula": "C3H9Cl3MnN2O2", "space_group": "Pca2_1", "property": "effective masses", "method": {"name": "r²SCAN+U+rVV10 without spin–orbit coupling or phonons, as the bare bands' conductivity masses, averaged over each edge's carriers at 300 K", "program": "The DFT code and BoltzTraP2 26.3.1"}, "notes": ["A carrier's mass is the harmonic mean over directions.", "The distance to the next band is the least at one k-point, among the states within 0.1 eV of the edge.", "The moments are held in their order, which a real crystal may have lost at 300 K. Another order, even of nearly the same energy, can halve or double a heavy mass.", "Values are capped at 50 mₑ. A heavier mass is only rough, and the interpolation's noise can make it far too light.", "These masses can depend strongly on the U, and with the same U two codes differed by a quarter in one of our tests. Real carriers in such a crystal may hop as small polarons, which are left out.", "Coordinates of k are in the reciprocal axes of the conventional cell.", "The remaining notes are on the crystal's structure and ground state.", "In our tests on oxides of divalent Mn or Ni, the gap in r²SCAN with a U was mostly too narrow, by up to 1.8 eV.", "r²SCAN+U+rVV10 can choose the wrong magnetic order, or give one to a crystal that really has none."], "caution": "Some of these results are doubtful; see the notes after them.", "structure": {"cell": {"a": 11.466, "b": 9.199, "c": 9.003}, "sites": [["N", "4a", 0.0391, 0.058, 0], ["N", "4a", 0.1176, 0.8587, 0.072], ["H", "4a", -0.017, 0.1304, 0.9508], ["H", "4a", 0.0331, 0.1485, 0.4317], ["H", "4a", 0.1264, 0.6643, 0.6477], ["H", "4a", 0.13, 0.7495, 0.0859], ["H", "4a", 0.1424, 0.3503, 0.5102], ["H", "4a", 0.1553, 0.2078, 0.1076], ["H", "4a", 0.1887, 0.6606, 0.8019], ["H", "4a", 0.2031, 0.3474, 0.354], ["H", "4a", 0.2571, 0.9491, 0.2025], ["Mn", "4a", 0.0023, 0.5176, 0.3266], ["C", "4a", 0.0312, 0.9141, 0.9917], ["C", "4a", 0.1326, 0.096, 0.0873], ["C", "4a", 0.1825, 0.9694, 0.133], ["O", "4a", 0.1119, 0.6608, 0.7548], ["O", "4a", 0.1268, 0.3528, 0.4031], ["Cl", "4a", 0.103, 0.5038, 0.0757], ["Cl", "4a", 0.1374, 0.2919, 0.7423], ["Cl", "4a", 0.1473, 0.7084, 0.4138]], "relaxed_in": "r²SCAN+U+rVV10 (U = 1.7 eV on Mn)", "starting_structure": "a measured one from the Crystallography Open Database"}, "values": {"electron_mass_mₑ": 13, "electron_masses_by_direction_mₑ": {"along a": 5.8, "along c": 18, "along b": "over 50"}, "electron_density_of_states_mass_mₑ": 8.9, "effective_density_of_conduction_states_at_300_K_per_cm3": 6.7e+20, "conduction_bottom_at": "zone-boundary point k = (0, 0.5, 0)", "distance_to_the_next_conduction_band_of_its_spin_eV": 0.0, "hole_mass_mₑ": "over 50", "hole_masses_by_direction_mₑ": {"along c": "over 50", "along a": "over 50", "along b": "over 50"}, "hole_density_of_states_mass_mₑ": 16, "effective_density_of_valence_states_at_300_K_per_cm3": 1.6e+21, "valence_top_at": "zone-boundary point k = (0.5, 0.5, 0)", "distance_to_the_next_valence_band_of_its_spin_eV": 0.0}, "ground_state": {"method": "r²SCAN+U+rVV10", "program": "dft", "energy_above_hull_meV_per_atom": 128, "magnetic_order": "antiferromagnetic"}, "notes_on_the_results": {"notes": ["Electrons, whose edge lies at the zone-boundary point k = (0, 0.5, 0): 5.76 mₑ along a, 17.9 along c and 200 along b, with a harmonic mean of 12.8. Their density-of-states mass, with all bands and valleys, is 8.90 mₑ. At the edge's own wavevector, the next band of its spin lies 0.06 eV higher. Among the states within 0.1 eV of the edge, that vertical distance falls to zero.", "Holes, whose edge lies at the zone-boundary point k = (0.5, 0.5, 0): 75 mₑ along c, 170 along a and 400 along b, with a harmonic mean of 140. Their density-of-states mass, with all bands and valleys, is 15.8 mₑ. At the edge's own wavevector, the next band of its spin lies 0.05 eV lower. Among the states within 0.1 eV of the edge, that vertical distance falls to zero.", "A check of the slopes at some points suggests that the interpolation makes the holes about 10% too heavy."], "on_the_method": {"known_error": "We have no test on magnets or on bands as narrow as its electrons' and holes', whose masses depend strongly on the functional and the U, and whose real carriers often hop as small polarons."}}, "run_times": {"this_property": ["r²SCAN+U+rVV10 single point with band energies, 5 runs (80 atoms, 54 k-points, spin-polarised): from 1.9 min (bands at 26 k-points) to 9.8 min (bands at 320 k-points) on 16 vCPUs (AMD EPYC), summing to 32 min.", "BoltzTraP2, band interpolation and Boltzmann transport (80 atoms, 16 bands, 275 irreducible k-points): 5 s on 4 vCPUs (Intel Xeon).", "Together these used 8.5 vCPU-hours."]}}